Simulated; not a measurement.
{"formula": "AgCu2SiS4", "space_group": "I-42m", "property": "band gap", "method": {"name": "HSE06, without phonons or spin–orbit coupling", "program": "dft", "known_error": "In our tests HSE06 and r²SCAN disagreed on which magnets are half-metals, as on Co₂MnSi and Co₂FeSi, and we have no test of one spin's gap against measurement."}, "notes": ["HSE06 exaggerates a metal's splitting of the spins, and can make a half-metal of one that really has no such gap, or no moments.", "The calculation keeps the crystal's symmetry, so it could miss a gap that needs orbitals or charges to order, or atoms to pair."], "caution": "The crystal's structure or ground state is in some doubt; see the notes after the results.", "structure": {"cell": {"a": 5.475, "c": 9.971}, "sites": [["Ag", "2a", 0, 0, 0], ["Cu", "4d", 0, 0.5, 0.25], ["Si", "2b", 0, 0, 0.5], ["S", "8i", 0.2209, 0.2209, 0.3709]], "relaxed_in": "r²SCAN", "starting_structure": "a calculated one from the Alexandria database"}, "values": {"band_gap_eV": 0.0, "gap_of_one_spin_eV": 3.2, "sizes_of_the_largest_moments_within_atomic_spheres_μB": {"Cu": 0.17}}, "ground_state": {"method": "r²SCAN", "program": "dft", "energy_above_hull_meV_per_atom": 7, "band_gap_eV": 0.0, "magnetic_order": "ferromagnetic", "kind_of_order_is_decided_in_this_method": false}, "notes_on_the_results": {"notes": ["It is a half-metal in HSE06: the majority spin has a gap of 3.20 eV, with the Fermi level about 0.1 eV above the gap's lower edge.", "In r²SCAN it isn't a half-metal.", "The remaining notes are on the crystal's structure and ground state.", "The magnetic order is undecided, since the lowest states are too close to rank with confidence. DFT often gives a metal weak moments that the real one lacks, so this one's may not be real."]}, "run_times": {"this_property": ["HSE06 single point with band energies (8 atoms, 5×5×5 k-mesh, bands at 11 k-points, spin-polarised): 55 s on 16 vCPUs (AMD EPYC).", "PBEsol+U single point (8 atoms, 16 k-points, spin-polarised): 7 s on 4 vCPUs (AMD EPYC).", "HSE06 single point (8 atoms, 5×5×5 k-mesh, spin-polarised): 44 s on 16 vCPUs (AMD EPYC).", "Together these used 27 vCPU-minutes."]}}